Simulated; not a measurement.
{"formula": "La4Ni4Bi3Sb5", "space_group": "P-4m2", "property": "Mössbauer parameters", "of": {"nucleus": "121Sb"}, "method": {"name": "r²SCAN+rVV10", "program": "dft", "known_error": "In our tests its isomer shifts missed 16 measured ones by 0.5 mm/s on average, and its quadrupole couplings missed 83 measured ones of various elements, three of them Sb's, by 10% in the median."}, "notes": ["The parameters are for atoms at rest. Velocities are for the γ ray of 37.13 keV. The coupling is eQVzz, for the ground level's tabulated quadrupole moment Q of −543 mb (Stone, IAEA, INDC(NDS)-0833, 2021). A site's number counts its element's sites in the structure's order.", "The isomer shift is against InSb, from the density at the nucleus by a straight line that is fitted to the measured shifts of 16 sites. In our tests that line put InSb itself at +0.47 mm/s, and not at zero. How well it ranks similar crystals hasn't been tested.", "Spin–orbit coupling is left out, which can move the gradients at and beside Bi and Sb. In our tests it moved some heavy elements' by next to nothing, and Bi's in Bi₂Se₃ by over half."], "caution": "Some of these results are doubtful; see the notes after them.", "values": {"sites": {"Sb1": {"isomer_shift_mm_per_s": -0.85, "quadrupole_coupling_mm_per_s": 15.04, "Vzz_1e21_V_per_m2": -34.3, "asymmetry": 0, "Vzz_axis": "along c"}, "Sb2": {"isomer_shift_mm_per_s": 1.56, "quadrupole_coupling_mm_per_s": -1.2, "Vzz_1e21_V_per_m2": 2.74, "asymmetry": 0.03, "Vzz_axis": "along c"}, "Sb3": {"isomer_shift_mm_per_s": 1.58, "quadrupole_coupling_mm_per_s": -1.32, "Vzz_1e21_V_per_m2": 3.01, "asymmetry": 0.12, "Vzz_axis": "along c"}}, "mean_isomer_shift_mm_per_s": 1.09}, "structure": {"cell": {"a": 4.457, "c": 20.1}, "sites": [["La", "2g", 0, 0.5, 0.135], ["La", "2g", 0, 0.5, 0.632], ["Ni", "2e", 0, 0, 0.2508], ["Ni", "2f", 0.5, 0.5, 0.251], ["Bi", "1a", 0, 0, 0], ["Bi", "1b", 0.5, 0.5, 0], ["Bi", "1c", 0.5, 0.5, 0.5], ["Sb", "1d", 0, 0, 0.5], ["Sb", "2g", 0, 0.5, 0.3128], ["Sb", "2g", 0, 0.5, 0.8109]], "relaxed_in": "r²SCAN+rVV10", "starting_structure": "a guess, made by putting other elements into another crystal's structure, and relaxing or resizing it with learned potentials"}, "ground_state": {"method": "r²SCAN+rVV10", "program": "dft", "energy_above_hull_meV_per_atom": 11, "magnetic_order": "none"}, "notes_on_the_results": {"notes": ["At Sb2, a coarser mesh of k-points changes the quadrupole coupling by 0.15 mm/s.", "At Sb3, a coarser mesh of k-points changes the quadrupole coupling by 0.17 mm/s.", "By Löwdin's projections, Sb1's valence shell holds 1.67 s and 3.47 p electrons, of which the p orbital along the axis of Vzz holds 1.40 electrons, and the two across it 1.04 each on average; Sb2's valence shell holds 1.56 s and 3.74 p electrons, of which the p orbital along the axis of Vzz holds 1.24 electrons, and the two across it 1.25 each on average; Sb3's valence shell holds 1.56 s and 3.74 p electrons, of which the p orbital along the axis of Vzz holds 1.24 electrons, and the two across it 1.25 each on average. These counts move charge from anions to cations, so they compare only between sites with like neighbours, and to about 0.03 electron. In our tests such counts followed large changes of a gradient, but not always those of about 10%. In a few test crystals an s electron was worth about −19 mm/s of shift, and a p electron +1."]}, "run_times": {"this_property": ["r²SCAN+rVV10 single point with electric field gradients, 2 runs (16 atoms): 29 s (256 k-points) and 47 s (484 k-points) on 16 vCPUs (AMD EPYC).", "r²SCAN+rVV10 single point (16 atoms, 256 k-points): 45 s on 16 vCPUs (AMD EPYC).", "Together these used 32 vCPU-minutes."]}}